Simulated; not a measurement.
{"formula": "RbH2BrF8", "space_group": "C2/m", "property": "electric field gradients and quadrupole couplings", "method": {"name": "r²SCAN", "program": "dft", "known_error": "In our tests on 74 crystals, 83 quadrupole couplings of various elements lay typically 10% from the measured ones, and within 25% four times in five, though small ones can be far off."}, "notes": ["The gradients are for atoms at rest. Vzz is the tensor's principal value of largest size. A coupling is the size of eQVzz/h, for the isotope's tabulated quadrupole moment Q (Stone, IAEA, INDC(NDS)-0833, 2021). A site's number counts its element's sites in the structure's order.", "Our tests had no ²H.", "The remaining notes are on the crystal's structure and ground state.", "The gap of a halide in r²SCAN is typically 25 to 35% too narrow, by our tests."], "caution": "Some of these results are doubtful; see the notes after them.", "values": {"sites": {"Rb": {"Vzz_1e21_V_per_m2": -3.8, "asymmetry": 0.88, "isotope": "87Rb", "quadrupole_coupling_size_MHz": 12.3, "highest_NQR_line_MHz": 6.87}, "H": {"Vzz_1e21_V_per_m2": 3.69, "asymmetry": 0.0, "isotope": "2H", "quadrupole_coupling_size_MHz": 0.255, "highest_NQR_line_MHz": 0.191}, "Br": {"Vzz_1e21_V_per_m2": 1.43, "asymmetry": 0.36, "Vzz_axis": "towards a neighbouring F", "isotope": "79Br", "quadrupole_coupling_size_MHz": 10.7, "highest_NQR_line_MHz": 5.46}, "F1": {"Vzz_1e21_V_per_m2": 19.6, "asymmetry": 0.22}, "F2": {"Vzz_1e21_V_per_m2": 22.0, "asymmetry": 0.02}, "F3": {"Vzz_1e21_V_per_m2": 20.1, "asymmetry": 0.02}}}, "structure": {"cell": {"a": 8.747, "b": 5.475, "c": 7.897, "beta": 102.25}, "sites": [["Rb", "2a", 0, 0, 0], ["H", "4i", 0.2985, 0, 0.763], ["Br", "2c", 0, 0, 0.5], ["F", "4i", 0.2219, 0, 0.5534], ["F", "4i", 0.3182, 0, 0.8859], ["F", "8j", 0.0029, 0.2367, 0.6718]], "relaxed_in": "r²SCAN", "starting_structure": "a calculated one from the Alexandria database"}, "ground_state": {"method": "r²SCAN", "program": "dft", "energy_above_hull_meV_per_atom": 39, "magnetic_order": "none"}, "notes_on_the_results": {"notes": ["By Löwdin's projections, Br's p orbital along the axis of Vzz holds 0.92 electrons, and the two across it 0.91 each on average. These counts move charge from anions to cations, so they compare only between sites with like neighbours, and to about 0.03 electron. In our tests an imbalance of under 0.2 electron followed the gradient poorly.", "Where the asymmetry is near 1, Vzz's sign and axis say little."]}, "run_times": {"this_property": ["r²SCAN single point with electric field gradients (12 atoms, 196 k-points): 26 s on 4 vCPUs (Intel Xeon).", "r²SCAN single point (12 atoms, 196 k-points): 36 s on 4 vCPUs (Intel Xeon).", "Together these used 4.1 vCPU-minutes."]}}